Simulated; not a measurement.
{"formula": "Ag5AuZn6", "space_group": "Immm", "property": "plasma frequency and Fermi velocity", "method": {"name": "r²SCAN", "program": "The DFT code and BoltzTraP2 26.3.1", "known_error": "In our tests on 28 metals, its plasma frequencies missed the measured ones by 13% in the median and were mostly too high, most of all in the magnets Fe and FeSn, at 1.7 and 2.6 times the measured."}, "notes": ["BoltzTraP2 interpolated the bands from 6344 irreducible k-points. The sums over the Fermi surface are at 300 K, without spin–orbit coupling. The plasma frequency is Drude's, unscreened. All electrons are taken to have one mean free path λ, which isn't calculated. Correlations that make electrons heavier are left out."], "structure": {"cell": {"a": 4.366, "b": 6.515, "c": 13.092}, "sites": [["Ag", "2a", 0, 0, 0], ["Ag", "4i", 0, 0, 0.3275], ["Ag", "4j", 0.5, 0, 0.1648], ["Au", "2d", 0.5, 0, 0.5], ["Zn", "4h", 0, 0.2437, 0.5], ["Zn", "8l", 0, 0.2533, 0.165]], "relaxed_in": "r²SCAN", "starting_structure": "a calculated one from the Alexandria database"}, "values": {"plasma_frequency_eV": 8.18, "rms_fermi_velocity_1e5_m_per_s": 13.1, "resistivity_times_mean_free_path_1e-16_ohm_m2": 9.96, "lowest_plasma_frequency_eV": 7.68, "highest_plasma_frequency_eV": 8.47, "resistivity_times_mean_free_path_along_best_axis_1e-16_ohm_m2": 9.49, "resistivity_times_mean_free_path_along_worst_axis_1e-16_ohm_m2": 11.0}, "ground_state": {"method": "r²SCAN", "program": "dft", "energy_above_hull_meV_per_atom": 14, "magnetic_order": "none"}, "notes_on_the_results": {"notes": ["The plasma frequency is 8.47 eV along b, 8.37 along a and 7.68 along c, with a root mean square of 8.18. On their own k-mesh, these sums have 0.23 states per eV and atom at the Fermi level.", "The resistivity times λ is 9.49 × 10⁻¹⁶ Ω m² along b, 9.53 along a and 11.0 along c, with a harmonic mean of 9.96.", "The remaining notes are on the crystal's structure and ground state.", "The crystal's relaxation began in space group C2/m with 12 atoms in the primitive cell, and ended within 0.03 Å of the higher symmetry of space group Immm."]}, "run_times": {"this_property": ["r²SCAN single point with band energies, 18 runs (12 atoms, 243 k-points): from 14 s (bands at 114 k-points) to 36 s (bands at 320 k-points) on 16 vCPUs (AMD EPYC), summing to 8.2 min.", "BoltzTraP2, band interpolation and Boltzmann transport, 4 runs (12 atoms, 7 bands): from 18 s (289 irreducible k-points) to 41 s (2,146 irreducible k-points) on 4 vCPUs (AMD EPYC), summing to 1.7 min.", "BoltzTraP2, band interpolation and Boltzmann transport (12 atoms, 7 bands, 6,344 irreducible k-points): 2.4 min on 32 vCPUs (Intel Xeon).", "Together these used 3.6 vCPU-hours."]}}